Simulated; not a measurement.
{"reaction": "ZrCp(OMe)3 → ZrCp(OMe)2 + OMe", "what": "Loss of OMe from (cyclopentadienyl)trimethoxozirconium as a radical, in the gas", "ligands": {"Cp": "cyclopentadienyl", "OMe": "methoxo"}, "about": "Each species is calculated as one uncharged molecule in vacuum, in its lowest form found, whatever its form in a real solid, liquid or vapour. Molecules are chosen to fill series, and some have never been made.", "series": ["Loss of OMe from MCp(OMe)3 as a radical, in the gas", "Loss of X from ZrCpX3 as a radical, in the gas", "Loss of OMe from Zr(OMe)3Z as a radical, in the gas", "Loss of OMe from Zr(OMe)ₙCp₄₋ₙ as a radical, in the gas"], "method": {"program": "The DFT code, in Gaussian basis sets, with all electrons and scalar relativity (X2C).", "structures": "Shapes, conformers and spins were searched with the learned potential OrbMol-v2. The lowest few of each spin were then relaxed in PBE0-D3(BJ), which also gave the harmonic vibrations. That used x2c-TZVPPall on C and H, and the energies' basis on other atoms.", "energies": "Single points on those structures, each with a search for lower electronic states, in x2c-TZVPPall (quadruple zeta from K on) with added diffuse functions, and with no counterpoise correction. Open shells are unrestricted, and so is a singlet where that lowers it. Each species has the spin that is lowest in ωB97M-V, which is the main method. ωB97M(2) is a double hybrid. Its second-order term can fail badly for a partly filled d shell, above all in the first row.", "CCSD(T)": "On restricted Hartree–Fock orbitals, in x2c-TZVPPall, plus MP2's change on going to x2c-QZVPPall with added diffuse functions. Hf to Hg instead have cc-pwCVTZ-PP and cc-pwCVQZ-PP, with core potentials. The valence is correlated, with any shells just under it, and the rest is frozen. It isn't extrapolated to a complete basis.", "thermal_terms": "An ideal gas at 1 bar, of rigid rotors with PBE0-D3(BJ)'s unscaled harmonic vibrations. The entropy of modes under about 100 cm⁻¹ is damped by Grimme's formula. Only one conformer counts, so entropies and free energies of floppy molecules are rough. All the methods share these terms, and the spin–orbit shift.", "charges_and_bond_orders": "Intrinsic charges and spin populations come from the DFT code's own form of intrinsic atomic orbitals, and bond orders are Wiberg–Mayer indices in similar orbitals.", "spin_orbit_coupling": "Its shift is that of self-consistent two-component PBE0, in a triple-zeta basis with spin–orbit core potentials on heavy atoms. A light degenerate radical has its first-order lowering instead, and a free F, Cl or Br atom has its hydride's shift plus that lowering (an atom's from the DFT code's built-in PBE atom)."}, "check_against_measurements": "This reaction counts as unchecked, as the check had too few cases like it. On 30 measured transition metals' bond enthalpies (nearly all to F, Cl or methyl, and none of them to Zr or Hf), ωB97M-V is off by a mean of 18 kJ/mol (4.8%), and passes the marks that were set beforehand.", "check_of_the_search": "Of 139 random reactions that were searched again, with 2.5 times the effort and other random starts, 0 of 263 species and 2 of 32 saddles came out over 4 kJ/mol lower. The largest fall in a barrier was 41 kJ/mol (13%). The reaction enthalpies moved by a mean of 0.1 kJ/mol (0.04%). That leaves out 1 whose repeat hadn't ended.", "products_less_reactants": {"enthalpy_at_298_K_kJ_per_mol": {"ωB97M-V": 439.5, "PBE0-D3(BJ)": 422.9, "r²SCAN-D4": 422.6, "ωB97M(2)": 444.8, "CCSD(T)": 447.9}, "agreement": "The 5 values agree on its sign. They span 25 kJ/mol, or 6% of ωB97M-V's.", "its_parts_kJ_per_mol": {"ωB97M-V electronic energy": 453.3, "spin–orbit shift": -0.8, "PBE0-D3(BJ) zero-point energy": -14.3, "heating to 298 K": 1.3}, "PBE0-D3(BJ)_entropy_at_298_K_J_per_mol_K": 175, "ωB97M-V_Gibbs_energy_at_1_bar_kJ_per_mol": {"298 K": 387, "500 K": 349, "700 K": 312}, "D3(BJ)_dispersion's_part_of_PBE0's_value_kJ_per_mol": 13.2}, "the_broken_bond_in_PBE0-D3(BJ)": {"ligand": "OMe", "distances_Å": {"Zr–O": 1.936}, "bond_order": 0.96, "relaxed_force_constant_N_per_m": 325, "ligand's_intrinsic_charge_e": -0.38, "ligand's_Bader_charge_e": -0.66, "electronic_energy_to_part_the_unrelaxed_fragments_kJ_per_mol": 476, "their_relaxation_afterwards_kJ_per_mol": {"the rest": -36, "the ligand": -4}}, "ceilings_on_the_rate": {"method": "A rough ceiling, as no path was searched: the equilibrium constant, times the rate at which the two products would rejoin if every collision of hard spheres 5 Å across did so, and at most kT/h. A barrier to rejoining, a change of spin or the need to line up makes the real rate lower, perhaps by powers of ten. It's the forward rate alone, in the high-pressure limit, so a small molecule at a reactor's pressure can be far slower, and a surface far faster. The rates aren't checked against measurements, and an error of 10 kJ/mol changes one 8-fold at 300 °C. The methods share their entropies, whose error can be tenfold too, and isn't in the spread.", "200 °C": {"log10_of_the_rate_per_s": {"ωB97M-V": -29.3, "PBE0-D3(BJ)": -27.4, "r²SCAN-D4": -27.4, "ωB97M(2)": -29.9, "CCSD(T)": -30.2}, "spread_across_methods_in_powers_of_ten": 2.8, "in_ωB97M-V": {"set_by": "the products' parting", "ΔH_kJ_per_mol": 438, "log10_of_the_prefactor_of_exp(−ΔH/RT)_per_s": 19.1}}, "300 °C": {"log10_of_the_rate_per_s": {"ωB97M-V": -20.8, "PBE0-D3(BJ)": -19.3, "r²SCAN-D4": -19.2, "ωB97M(2)": -21.3, "CCSD(T)": -21.5}, "spread_across_methods_in_powers_of_ten": 2.3, "in_ωB97M-V": {"set_by": "the products' parting", "ΔH_kJ_per_mol": 437, "log10_of_the_prefactor_of_exp(−ΔH/RT)_per_s": 19.1}}, "400 °C": {"log10_of_the_rate_per_s": {"ωB97M-V": -14.8, "PBE0-D3(BJ)": -13.5, "r²SCAN-D4": -13.5, "ωB97M(2)": -15.2, "CCSD(T)": -15.4}, "spread_across_methods_in_powers_of_ten": 2.0, "in_ωB97M-V": {"set_by": "the products' parting", "ΔH_kJ_per_mol": 436, "log10_of_the_prefactor_of_exp(−ΔH/RT)_per_s": 19.1}}}, "species": [{"species": "ZrCp(OMe)3", "name": "(cyclopentadienyl)trimethoxozirconium", "formula": "C8H14O3Zr", "spin": "singlet", "starts_relaxed": {"by the learned potential": 32, "by DFT, until clearly higher": 1}, "in_PBE0-D3(BJ)": {"bonds_to_the_centre": [{"ligand": "Cp", "count": 1, "binds": "by 5 of its 5 possible donor atoms", "distances_Å": {"Zr–C": [2.534, 2.541, 2.541, 2.542, 2.542]}, "sum_of_those_bonds'_orders": 1.03, "ligand's_intrinsic_charge_e": -0.39}, {"ligand": "OMe", "count": 3, "distances_Å": {"Zr–O": 1.933}, "bond_order": 0.96, "relaxed_force_constant_N_per_m": 339, "ligand's_intrinsic_charge_e": -0.38}], "angles_degrees": {"Cp–Zr–O": [112, 113], "O–Zr–O": [106]}, "centre's_charge_e": {"intrinsic": 1.53, "Bader": 2.51}, "dipole_moment_D": 1.17, "highest_filled_level_eV": -6.97, "orbital_gap_eV": 6.73, "zero_point_energy_kJ_per_mol": 546.8, "entropy_at_298_K_J_per_mol_K": 543, "strongest_harmonic_infrared_bands_[cm⁻¹,km/mol]": [[513, 231], [815, 187], [1207, 1289], [2987, 384], [3046, 176]], "atoms_Å": "Zr 0.000 0.000 0.000; C 0.381 2.033 1.477; C -0.177 2.519 0.280; C -1.504 2.039 0.190; C -1.761 1.258 1.333; C -0.594 1.244 2.126; H 1.387 2.208 1.825; H 0.324 3.135 -0.451; H -2.191 2.225 -0.621; H -2.681 0.737 1.551; H -0.467 0.720 3.061; C -2.157 -2.369 0.687; O -1.133 -1.545 0.260; H -2.742 -2.736 -0.163; H -1.759 -3.237 1.224; H -2.841 -1.840 1.364; C 2.990 -0.585 1.200; O 1.775 -0.540 0.543; H 3.086 0.235 1.924; H 3.821 -0.505 0.490; H 3.103 -1.528 1.746; C -0.041 0.975 -3.106; O 0.085 0.289 -1.912; H 0.927 1.054 -3.614; H -0.734 0.458 -3.780; H -0.422 1.992 -2.947"}}, {"species": "ZrCp(OMe)2", "name": "(cyclopentadienyl)dimethoxozirconium", "formula": "C7H11O2Zr", "spin": "doublet", "⟨S²⟩_in_ωB97M-V": 0.752, "starts_relaxed": {"by the learned potential": 32, "by DFT, until clearly higher": 1}, "in_PBE0-D3(BJ)": {"bonds_to_the_centre": [{"ligand": "Cp", "count": 1, "binds": "by 5 of its 5 possible donor atoms", "distances_Å": {"Zr–C": [2.486, 2.511, 2.524, 2.53, 2.54]}, "sum_of_those_bonds'_orders": 1.14, "ligand's_intrinsic_charge_e": -0.42}, {"ligand": "OMe", "count": 2, "distances_Å": {"Zr–O": 1.927}, "bond_order": 1.01, "relaxed_force_constant_N_per_m": 361, "ligand's_intrinsic_charge_e": -0.36}], "angles_degrees": {"Cp–Zr–O": [122, 123], "O–Zr–O": [115]}, "centre's_charge_e": {"intrinsic": 1.15, "Bader": 1.96}, "centre's_intrinsic_spin_population": 1.0, "dipole_moment_D": 0.03, "highest_filled_level_eV": -4.2, "orbital_gap_eV": 3.22, "zero_point_energy_kJ_per_mol": 437.1, "entropy_at_298_K_J_per_mol_K": 485, "strongest_harmonic_infrared_bands_[cm⁻¹,km/mol]": [[511, 91], [1206, 706], [1228, 232], [3000, 262], [3063, 85]], "atoms_Å": "Zr 0.000 0.000 0.000; C -1.978 -1.522 -0.468; C -1.891 -0.629 -1.549; C -2.140 0.679 -1.067; C -2.424 0.574 0.317; C -2.306 -0.778 0.690; H -1.819 -2.590 -0.507; H -1.635 -0.889 -2.566; H -2.181 1.580 -1.660; H -2.651 1.396 0.980; H -2.450 -1.182 1.681; C 2.188 -1.362 -2.063; O 1.375 -0.747 -1.125; H 1.594 -1.915 -2.799; H 2.872 -2.067 -1.579; H 2.790 -0.620 -2.598; C 0.943 1.886 2.548; O 0.639 1.074 1.466; H 1.156 1.282 3.436; H 0.108 2.555 2.784; H 1.823 2.501 2.336"}}, {"species": "OMe", "name": "methoxyl radical", "formula": "CH3O", "smiles": "C[O]", "spin": "doublet", "⟨S²⟩_in_ωB97M-V": 0.754}], "run_times": ["search over shapes, conformers and spins, with the learned potential OrbMol-v2, 3 runs (5 to 26 atoms): 16 to 332 s each on 4 vCPUs (AMD EPYC).", "PBE0-D3(BJ) relaxations and vibrations, in the DFT code (26 atoms): 342 s on 16 vCPUs (AMD EPYC).", "single points in four functionals, with PBE0's charges and bond orders, in the DFT code (26 atoms): 143 s on 16 vCPUs (AMD EPYC).", "PBE0-D3(BJ) relaxations and vibrations, in the DFT code (21 atoms): 547 s on 8 vCPUs (AMD EPYC).", "single points in four functionals, with PBE0's charges and bond orders, in the DFT code (21 atoms): 370 s on 8 vCPUs (AMD EPYC).", "PBE0-D3(BJ) relaxations and vibrations, in the DFT code (5 atoms): 26 s on 4 vCPUs (AMD EPYC).", "single points in four functionals, with PBE0's charges and bond orders, in the DFT code (5 atoms): 17 s on 4 vCPUs (AMD EPYC).", "PBE0 single points without and with spin–orbit coupling, in the DFT code, 2 runs (21 to 26 atoms): 27 to 183 s each on 8 vCPUs (AMD EPYC).", "CCSD(T) in a triple-zeta basis, and MP2 in a quadruple-zeta one, in the DFT code (26 atoms): 43 s on one H200.", "CCSD(T) in a triple-zeta basis, and MP2 in a quadruple-zeta one, in the DFT code (21 atoms): 90 s on one H100.", "PBE0 single points without and with spin–orbit coupling, in the DFT code (5 atoms): 7 s on 4 vCPUs (AMD EPYC).", "CCSD(T) in a triple-zeta basis, and MP2 in a quadruple-zeta one, in the DFT code (5 atoms): 16 s on 4 vCPUs (AMD EPYC).", "PBE0-D3(BJ) single points of the two unrelaxed fragments, in the DFT code (21 atoms): 24 s on 8 vCPUs (AMD EPYC)."]}